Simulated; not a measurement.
{"formula": "Ba3IrZn2", "space_group": "Pnma", "property": "Mössbauer parameters", "of": {"nucleus": "193Ir"}, "method": {"name": "r²SCAN", "program": "dft", "known_error": "These runs use's own PAW data, which differ from the ground state's."}, "notes": ["Spin–orbit coupling is left out, which can move the gradients at and beside Ir. In our tests it moved some heavy elements' by next to nothing, and Bi's in Bi₂Se₃ by over half."], "values": {"sites": {"Ir": {"isomer_shift_mm_per_s": 1.48, "quadrupole_splitting_mm_per_s": 2.34, "Vzz_1e21_V_per_m2": 15.2, "asymmetry": 0.08, "Vzz_axis": "at 90° to its shortest bond (to Zn)"}}}, "structure": {"cell": {"a": 13.489, "b": 4.482, "c": 13.566}, "sites": [["Ba", "4c", 0.0685, 0.25, 0.1295], ["Ba", "4c", 0.214, 0.25, 0.7997], ["Ba", "4c", 0.3908, 0.25, 0.0564], ["Ir", "4c", 0.1308, 0.25, 0.3702], ["Zn", "4c", 0.2813, 0.25, 0.4843], ["Zn", "4c", 0.4501, 0.25, 0.8219]], "relaxed_in": "r²SCAN", "starting_structure": "a calculated one from the Alexandria database"}, "ground_state": {"method": "r²SCAN", "program": "dft", "energy_above_hull_meV_per_atom": 31, "magnetic_order": "none"}, "notes_on_the_results": {"notes": ["The parameters are for atoms at rest. Velocities are for the γ ray of 73 keV. The splitting has the sign of eQVzz, for the ground level's tabulated quadrupole moment Q of +751 mb (Stone, IAEA, INDC(NDS)-0833, 2021).", "By Löwdin's projections in the DFT code, Ir's d orbitals hold 8.43 electrons, and dxy + dx²−y² − (dxz + dyz)/2 − dz² is −0.02, with z along the axis of Vzz. These counts move charge from anions to cations, so they compare only between sites with like neighbours, and to about 0.03 electron. A positive imbalance makes Vzz more positive, but uneven p orbitals, which aren't counted, often outweigh it.", "The isomer shift is against Ir metal, from the density at the nucleus by a straight line that is fitted to the measured shifts of 7 sites. So few sites make the known error itself unsure, and five of them are complex ions, which we calculated in salts of our own choice."]}, "run_times": {"this_property": ["r²SCAN single point with electric field gradients (24 atoms, 224 k-points): 8.0 min on 4 vCPUs (Intel Xeon).", "r²SCAN single point with electric field gradients on a coarser k-mesh as a check (24 atoms, 108 k-points): 1.9 min on 4 vCPUs (Intel Xeon).", "r²SCAN single point (24 atoms, 108 k-points): 28 s on 16 vCPUs (AMD EPYC).", "Together these used 47 vCPU-minutes."]}}